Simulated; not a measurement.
{"formula": "Ni9Al2As", "space_group": "P4/mmm", "property": "plasma frequency and Fermi velocity", "method": {"name": "r²SCAN", "program": "The DFT code and BoltzTraP2 26.3.1", "known_error": "In our tests on 28 metals, its plasma frequencies missed the measured ones by 13% in the median and were mostly too high, most of all in the magnets Fe and FeSn, at 1.7 and 2.6 times the measured."}, "notes": ["BoltzTraP2 interpolated the bands from 1330 irreducible k-points. The sums over the Fermi surface are at 300 K, without spin–orbit coupling. The plasma frequency is Drude's, unscreened. All electrons are taken to have one mean free path λ, which isn't calculated. Correlations that make electrons heavier are left out.", "These are the figures of the magnetic order that is given, and can change much with that order."], "caution": "The crystal's structure or ground state is in some doubt; see the notes after the results.", "values": {"plasma_frequency_eV": 2.14, "rms_fermi_velocity_1e5_m_per_s": 2.04, "resistivity_times_mean_free_path_1e-16_ohm_m2": 26.3, "lowest_plasma_frequency_eV": 1.34, "highest_plasma_frequency_eV": 2.45, "resistivity_times_mean_free_path_along_best_axis_1e-16_ohm_m2": 19.4, "resistivity_times_mean_free_path_along_worst_axis_1e-16_ohm_m2": 89.8}, "structure": {"cell": {"a": 3.523, "c": 10.645}, "sites": [["Ni", "1a", 0, 0, 0], ["Ni", "2e", 0, 0.5, 0.5], ["Ni", "2g", 0, 0, 0.333], ["Ni", "4i", 0, 0.5, 0.1676], ["Al", "2h", 0.5, 0.5, 0.3363], ["As", "1c", 0.5, 0.5, 0]], "relaxed_in": "r²SCAN", "starting_structure": "a calculated one from the Alexandria database"}, "ground_state": {"method": "r²SCAN", "program": "dft", "energy_above_hull_meV_per_atom": 17, "magnetic_order": "antiferromagnetic", "kind_of_order_is_decided_in_this_method": false}, "notes_on_the_results": {"notes": ["The plasma frequency is 2.45 eV in the ab plane and 1.34 along c, with a root mean square of 2.14. On their own k-mesh, these sums have 0.47 states per eV and atom at the Fermi level.", "The resistivity times λ is 19.4 × 10⁻¹⁶ Ω m² in the ab plane and 89.8 along c, with a harmonic mean of 26.3.", "The remaining notes are on the crystal's structure and ground state.", "The magnetic order is undecided, since the lowest states are too close to rank with confidence. DFT often gives a metal weak moments that the real one lacks, so this one's may not be real."]}, "run_times": {"this_property": ["r²SCAN single point with band energies, 21 runs (24 atoms, 392 k-points, spin-polarised): from 34 s (bands at 56 k-points) to 2.3 min (bands at 190 k-points) on 16 vCPUs, summing to 32 min.", "BoltzTraP2, band interpolation and Boltzmann transport, 5 runs (24 atoms): from 5 s (34 bands, 56 irreducible k-points) to 31 s (38 bands, 1,330 irreducible k-points) on 4 vCPUs (AMD EPYC), summing to 59 s.", "Together these used 8.5 vCPU-hours."]}}